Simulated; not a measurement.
{"formula": "RbIF2", "space_group": "R-3m", "property": "refractive index and optical absorption", "method": {"name": "r²SCAN with spin–orbit coupling, by independent particles, with the shift that would give HSE06's gap without the coupling, and without excitons, local fields or phonons", "program": "dft", "known_error": "In our tests it missed 15 measured gaps of compounds of Tl, Pb or Bi by 0.4 eV on average, mostly too low, and eight refractive indices were 4% too high."}, "notes": ["Each transition is smeared by 0.1 eV, which limits how well an onset is placed.", "Local fields, which are strong in a molecule or a molecular ion, would lower the index most along its bonds, and can halve the birefringence.", "The onsets share the error of HSE06's gap. In our tests on 150 semiconductors to which it gave 1 to 4 eV, HSE06 missed the measured gap by 0.3 eV on average, and was up to about 1 eV too narrow in ionic ones.", "The remaining notes are on the crystal's structure and ground state.", "The gap of a halide in r²SCAN is typically 25 to 35% too narrow, by our tests.", "With spin–orbit coupling a gap in r²SCAN is usually too narrow, so it needn't be nearer the real one than the gap without."], "values": {"refractive_index_at_long_wavelengths": 1.58, "electronic_permittivity": 2.49, "refractive_index_at_589_nm": 1.6, "refractive_index_at_589_nm_by_polarisation": {"across c": 1.52, "along c": 1.76}, "birefringence_at_long_wavelengths": 0.225, "birefringence_at_589_nm": 0.242, "abbe_number": 36, "onset_of_direct_absorption_at_1_per_μm_eV": 5.8, "onset_above_band_gap_eV": 2.58, "onset_of_direct_absorption_at_10_per_μm_eV": 6.56, "direct_absorption_at_589_nm_per_μm": 0, "efficiency_of_an_ideal_solar_cell_0.5_μm_thick_by_direct_absorption_percent": 0.1}, "structure": {"cell": {"a": 4.668, "c": 18.312}, "sites": [["Rb", "3a", 0, 0, 0], ["I", "3b", 0, 0, 0.5], ["F", "6c", 0, 0, 0.3849]], "relaxed_in": "r²SCAN", "starting_structure": "a calculated one from the Open Quantum Materials Database"}, "ground_state": {"method": "r²SCAN", "program": "dft", "energy_above_hull_meV_per_atom": 25, "magnetic_order": "none"}, "notes_on_the_results": {"notes": ["Every transition is moved up by 0.93 eV, which without the coupling would make the least direct gap 3.53 eV, as in HSE06. The coupling narrows r²SCAN's least direct gap by 0.28 eV, to 2.32 eV, which the shift makes 3.25 eV. It narrows r²SCAN's band gap by 0.27 eV, and the same change turns the 3.49 eV in HSE06 into 3.21 eV.", "Direct absorption that is under 1 per μm, but can still matter in a thick piece, begins at the least direct gap of 3.25 eV.", "Some polarisation reaches 1 per μm at 5.73 eV, and at 6.43 eV all of them do, a spread of 0.70 eV. By axis, it is first reached at 5.73 eV across c and 6.43 eV along c.", "Up to 10 eV, the mean ε₂, smoothed by 0.1 eV, has peaks of 9.8 at 7.5 eV, 1.3 at 8.6 eV and 1.9 at 9.3 eV.", "Without the coupling, by the same functional and shift, absorption would reach 1 per μm at 6.04 eV, which is 2.55 eV above its band gap of 3.49 eV; the spread between polarisations would be 0.42 eV; the index at 589 nm would be 1.60; the Abbe number would be 36.3; a film's efficiency would be 0.0%."]}, "run_times": {"this_property": ["HSE06 single point with band energies (4 atoms, 108 k-points, bands at 2 k-points): 10 s on 16 vCPUs (Intel Xeon).", "r²SCAN+SOC single point with band energies (4 atoms, 108 k-points, with a search for the band edges over many further k-points): 7 s on 16 vCPUs (Intel Xeon).", "r²SCAN+SOC single point with independent-particle optics (4 atoms, 196 k-points, 24,500-point k-mesh for the optics, 84 bands): 3.7 min on 16 vCPUs (Intel Xeon).", "r²SCAN single point with independent-particle optics (4 atoms, 196 k-points, 24,500-point k-mesh for the optics, 42 bands): 46 s on 16 vCPUs (Intel Xeon).", "r²SCAN single point with independent-particle optics (4 atoms, 196 k-points, 42 bands, k·p interpolation between the k-points): 89 s on 4 vCPUs (Intel Xeon).", "Together these used 81 vCPU-minutes."]}}